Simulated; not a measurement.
{"material": "amorphous SiO₂/largely crystalline HfO₂ with an oxide layer of Mo, at 3.6×10¹⁴ cations/cm²", "family": "thinner and thicker dipole layers between amorphous silica and largely crystalline hafnia", "design": {"dopant": "Mo", "codopant": null, "share": 50, "cations": 4}, "added_cations_1e14_per_cm2": {"Mo": 3.63}, "method": "Learned potentials made this structure. NEP89 quenched the two films, and PET-MAD relaxed them, and then, with every mass set to 25 u, melted the middle of the stack at 5000 K, held it at 3200 K for 4.5 ps, cooled it to 1400 K in 9 ps and then to 100 K, and relaxed it. r²SCAN at 500 eV (PAW, Γ point, dipole correction) then relaxed it for up to 12 steps, towards 0.12 eV/Å. Atoms tagged 0 stayed where the potentials put them, and those tagged 2 moved as one body. The undoped stacks' and crystalline oxides' values were calculated beforehand in the DFT code, with the same PAW files. A threshold shift is the vacuum step of a blank, which is the same stack with a layer of HfO₂, less this stack's. The blank's layer has as many cations as this one. What HSE06 adds to the blank is taken from a blank with eight. No cell was tested for whether bonds still join the silica to the hafnia.", "check_against_measurements": "At this dose the method failed its check. With La, Al and Y, mean shifts from the blank were 0.165 V off, where predicting no shift gives 0.166, though the three came out in the measured order. From the stack with no layer, which wasn't the check's zero, they were 0.05 V off. The measured values were interpolated or scaled from other doses, and the other elements and quantities are unchecked at this one. No measured shift was compared for Mo.", "limits": "There is no silicon channel, gate metal or fixed charge, and the layer was put at the interface by hand. The potentials have no explicit long-range electrostatics. PET-MAD's energies favour large dipoles more than r²SCAN's do, so it probably exaggerates differences between layers. The slab's free faces can set its gap. The melt's height is fixed by an assumed volume for each oxide, which the added thickness mostly repeats.", "note": "This is one small glass. Its step scatters from glass to glass by 0.6 to 1.2 V, depending on the layer, so only the mean of many is a prediction. A state's shares are as the DFT code divides it among the atoms, and another division would give other shares.", "zero_of_the_shifts": "The blank only adds HfO₂ to HfO₂, which should shift nothing, yet its vacuum step lies 0.21 ± 0.05 V from that of the stack with no layer, for an unknown cause. So the zero of these shifts is unsure by about that much, and those from the blank were mostly more negative than the measured ones. This layer's mean shift is negative from the blank and positive from the stack with no layer, so the calculation doesn't show which way it moves a threshold.", "r2SCAN": {"vacuum_step_hafnia_less_silica_eV": -0.591, "slab_gap_eV": 2.392, "highest_filled_state_shares": {"O": 0.96, "Si": 0.0, "Hf": 0.04, "Mo": 0.0}, "lowest_empty_state_shares": {"O": 0.36, "Si": 0.01, "Hf": 0.04, "Mo": 0.59}, "threshold_shift_V": -0.811, "largest_force_left_eV_per_angstrom": 0.81, "dopants": {"Mo": {"effective_coordination_number": 3.95, "oxygen_bond_angstrom": 1.782, "share_of_its_oxygens_on_Si": 0.24, "share_of_its_oxygens_on_Hf": 0.47}}, "Si_O_Si_bridges": 44, "oxygens_on_one_Si": 8, "O_O_bonds": 0}, "structure_from_the_learned_potentials": {"cell_angstrom": [10.5, 10.5, 29.0], "elements": "O O O Si O Si Si Si Si O O O Si O O Si O O Si O Si O O Si O Si O Si O Si O O O O O Si O O Si O Si O O O O O O Si O O O O O O O Si O Si Si Si Si O Si O O O O O Si O O O O Hf O Hf Hf O O O O O O O O O Hf Hf O O O Hf O Hf O O O O Hf O Hf O O O Hf O Hf Hf O O O O Hf Hf Hf O Hf Hf O Hf O O O Hf Hf Hf O O O Hf O Hf O O O O O O O O Hf O O O O O O O Mo O O Mo O O Mo Mo O O O O", "tags": "1010011110010111110000110000100011111101010100100001000111101011010101002212212212222111212111222221221121112122122111121111221212211121211112221111111111111111", "positions_angstrom": [[0.767, 6.019, 12.402], [8.64, 5.703, 7.699], [2.027, 9.719, 9.305], [5.654, 4.928, 6.889], [6.681, 10.021, 8.998], [5.902, 0.924, 9.267], [2.203, 6.064, 11.595], [1.82, 9.796, 12.718], [1.373, 4.687, 9.285], [6.353, 4.644, 8.335], [8.553, 8.902, 7.58], [0.217, 3.823, 9.959], [1.719, 0.686, 8.68], [10.151, 6.097, 18.518], [6.526, 6.272, 11.498], [9.721, 0.211, 11.291], [6.476, 2.0, 10.331], [9.933, 1.813, 11.312], [2.967, 1.622, 6.111], [2.766, 3.223, 5.8], [8.082, 9.222, 9.078], [2.188, 3.916, 8.168], [7.774, 8.015, 10.135], [0.749, 2.614, 10.904], [8.873, 7.211, 5.552], [7.969, 4.474, 8.546], [9.904, 9.843, 5.54], [2.728, 4.519, 6.753], [8.469, 5.057, 12.847], [0.227, 0.651, 6.081], [0.451, 7.987, 6.921], [4.494, 1.259, 5.617], [6.523, 3.719, 12.165], [9.197, 10.147, 9.86], [8.139, 4.605, 10.153], [2.736, 8.292, 9.527], [1.615, 1.647, 9.945], [3.297, 9.817, 12.057], [8.563, 2.838, 6.158], [1.637, 3.161, 12.12], [8.208, 5.837, 6.128], [5.95, 1.101, 12.77], [2.876, 1.287, 7.705], [4.193, 2.847, 11.776], [8.455, 3.114, 7.772], [5.592, 3.574, 6.024], [7.266, 5.348, 15.693], [9.53, 8.482, 6.367], [0.432, 0.506, 7.696], [6.58, 5.996, 6.081], [1.726, 0.815, 5.418], [2.152, 7.521, 10.852], [4.114, 5.325, 7.015], [0.811, 6.047, 8.707], [7.326, 1.817, 5.742], [6.984, 7.818, 11.56], [5.843, 9.083, 11.742], [3.104, 3.671, 12.664], [4.49, 9.633, 10.994], [1.43, 6.865, 7.455], [5.746, 2.363, 11.778], [1.761, 5.754, 6.304], [7.426, 4.912, 11.589], [2.474, 5.056, 10.369], [8.563, 4.352, 5.472], [4.286, 8.444, 9.924], [5.712, 1.647, 7.856], [4.571, 0.469, 10.095], [5.797, 2.002, 6.285], [8.662, 0.072, 12.468], [2.737, 7.598, 8.086], [9.898, 2.016, 5.777], [8.272, 3.089, 21.768], [9.745, 10.088, 23.153], [7.39, 1.312, 19.973], [9.747, 3.088, 23.153], [1.908, 8.338, 22.05], [2.541, 6.557, 18.027], [0.541, 4.836, 23.52], [3.021, 6.588, 21.765], [9.81, 4.242, 15.171], [5.742, 6.59, 21.571], [8.6, 1.34, 23.581], [3.349, 4.838, 23.579], [8.27, 6.591, 21.769], [4.677, 4.675, 16.494], [8.42, 2.946, 19.164], [8.942, 9.995, 16.903], [0.54, 8.339, 23.523], [1.591, 6.179, 15.301], [5.741, 10.088, 21.572], [2.9, 10.05, 19.411], [6.698, 6.684, 18.022], [3.83, 6.885, 19.607], [0.495, 3.088, 21.565], [5.789, 1.338, 23.528], [3.023, 3.088, 21.764], [8.601, 8.34, 23.582], [4.495, 3.087, 23.155], [4.822, 1.802, 15.962], [7.158, 1.34, 22.057], [3.348, 1.339, 23.578], [1.633, 8.401, 13.541], [4.521, 0.828, 19.57], [7.16, 4.839, 22.055], [7.238, 8.463, 19.996], [8.241, 6.964, 19.102], [1.06, 1.955, 18.205], [0.492, 10.087, 21.566], [10.336, 3.354, 18.981], [0.493, 6.589, 21.566], [8.602, 4.841, 23.58], [6.208, 10.154, 19.431], [7.156, 8.34, 22.058], [1.91, 4.837, 22.05], [1.847, 1.244, 19.949], [6.243, 4.811, 17.628], [3.432, 3.219, 16.124], [3.054, 2.752, 18.199], [4.492, 10.088, 23.156], [2.258, 8.235, 19.999], [9.693, 1.056, 17.842], [2.031, 4.864, 19.91], [6.673, 1.754, 16.419], [1.909, 1.339, 22.049], [9.746, 6.589, 23.152], [1.419, 4.175, 17.067], [5.79, 4.838, 23.525], [1.734, 1.782, 16.151], [4.493, 6.587, 23.155], [5.744, 3.088, 21.571], [7.119, 10.11, 13.42], [4.607, 8.7, 19.138], [9.617, 7.166, 14.665], [3.348, 8.338, 23.577], [7.689, 4.777, 19.66], [0.54, 1.339, 23.52], [7.651, 0.083, 15.291], [5.828, 2.82, 18.341], [1.858, 10.41, 17.775], [4.378, 2.972, 19.611], [3.02, 10.089, 21.765], [8.269, 10.089, 21.769], [5.788, 8.338, 23.53], [6.981, 0.118, 17.644], [8.959, 8.403, 17.943], [7.462, 2.738, 14.714], [7.846, 3.298, 17.264], [1.239, 5.346, 18.368], [4.717, 5.038, 19.307], [3.254, 5.346, 12.614], [0.679, 6.895, 14.076], [0.172, 9.645, 15.797], [1.728, 0.439, 13.865], [8.228, 4.361, 14.599], [1.779, 10.475, 15.717], [3.171, 3.34, 14.209], [3.173, 9.523, 15.677], [7.646, 8.186, 12.969], [0.609, 9.964, 11.674]]}, "structure_after_r2SCAN": {"cell_angstrom": [10.5, 10.5, 29.0], "elements": "O O O Si O Si Si Si Si O O O Si O O Si O O Si O Si O O Si O Si O Si O Si O O O O O Si O O Si O Si O O O O O O Si O O O O O O O Si O Si Si Si Si O Si O O O O O Si O O O O Hf O Hf Hf O O O O O O O O O Hf Hf O O O Hf O Hf O O O O Hf O Hf O O O Hf O Hf Hf O O O O Hf Hf Hf O Hf Hf O Hf O O O Hf Hf Hf O O O Hf O Hf O O O O O O O O Hf O O O O O O O Mo O O Mo O O Mo Mo O O O O", "tags": "1010011110010111110000110000100011111101010100100001000111101011010101002212212212222111212111222221221121112122122111121111221212211121211112221111111111111111", "positions_angstrom": [[0.93, 5.995, 12.552], [8.64, 5.703, 7.699], [2.032, 9.717, 9.298], [5.654, 4.928, 6.889], [6.681, 10.021, 8.998], [5.937, 0.938, 9.271], [2.281, 6.068, 11.64], [1.89, 9.703, 12.718], [1.402, 4.699, 9.312], [6.353, 4.644, 8.335], [8.553, 8.902, 7.58], [0.304, 3.816, 10.066], [1.719, 0.686, 8.68], [10.907, 6.103, 18.541], [6.564, 6.256, 11.491], [9.784, 0.166, 11.266], [6.584, 1.976, 10.33], [10.087, 1.756, 11.413], [2.967, 1.622, 6.111], [2.766, 3.223, 5.8], [8.082, 9.222, 9.078], [2.188, 3.916, 8.168], [7.802, 8.023, 10.149], [0.878, 2.596, 10.979], [8.873, 7.211, 5.552], [7.969, 4.474, 8.546], [9.904, 9.843, 5.54], [2.728, 4.519, 6.753], [8.631, 5.18, 12.733], [0.227, 0.651, 6.081], [0.451, 7.987, 6.921], [4.494, 1.259, 5.617], [6.726, 3.676, 12.222], [9.253, 10.14, 9.816], [8.18, 4.594, 10.137], [2.756, 8.294, 9.526], [1.674, 1.64, 9.952], [3.333, 9.799, 11.995], [8.563, 2.838, 6.158], [1.827, 3.114, 12.173], [8.208, 5.837, 6.128], [6.07, 1.113, 12.822], [2.876, 1.287, 7.705], [4.372, 2.891, 11.7], [8.455, 3.114, 7.772], [5.592, 3.574, 6.024], [7.774, 5.376, 15.619], [9.53, 8.482, 6.367], [0.432, 0.506, 7.696], [6.58, 5.996, 6.081], [1.726, 0.815, 5.418], [2.207, 7.512, 10.858], [4.114, 5.325, 7.015], [0.811, 6.047, 8.707], [7.326, 1.817, 5.742], [7.007, 7.816, 11.571], [5.878, 9.074, 11.72], [3.308, 3.676, 12.653], [4.542, 9.629, 10.961], [1.43, 6.865, 7.455], [5.9, 2.346, 11.796], [1.761, 5.754, 6.304], [7.495, 4.922, 11.572], [2.514, 5.082, 10.378], [8.563, 4.352, 5.472], [4.316, 8.467, 9.869], [5.712, 1.647, 7.856], [4.615, 0.498, 10.11], [5.797, 2.002, 6.285], [8.602, 0.012, 12.309], [2.737, 7.598, 8.086], [9.898, 2.016, 5.777], [9.007, 3.058, 21.714], [10.481, 10.057, 23.098], [8.11, 1.274, 19.925], [10.483, 3.057, 23.099], [2.644, 8.307, 21.995], [3.408, 6.598, 17.953], [1.277, 4.805, 23.466], [3.757, 6.557, 21.711], [10.413, 4.785, 14.815], [6.478, 6.559, 21.517], [9.336, 1.308, 23.527], [4.085, 4.807, 23.525], [9.005, 6.56, 21.715], [5.27, 4.634, 16.448], [9.016, 2.973, 19.183], [9.574, 9.838, 16.685], [1.276, 8.308, 23.469], [1.746, 6.505, 15.695], [6.477, 10.057, 21.518], [3.644, 10.006, 19.353], [7.291, 6.625, 18.069], [4.622, 6.876, 19.579], [1.23, 3.056, 21.511], [6.525, 1.306, 23.474], [3.759, 3.057, 21.71], [9.336, 8.309, 23.527], [5.231, 3.056, 23.101], [5.575, 1.803, 15.871], [7.894, 1.308, 22.002], [4.083, 1.308, 23.524], [1.828, 8.281, 13.508], [5.256, 0.798, 19.518], [7.896, 4.808, 22.001], [7.996, 8.444, 19.943], [8.921, 6.916, 19.052], [1.703, 1.833, 18.15], [1.228, 10.056, 21.512], [10.924, 3.13, 18.924], [1.228, 6.558, 21.512], [9.337, 4.81, 23.526], [6.952, 10.124, 19.371], [7.892, 8.308, 22.004], [2.646, 4.805, 21.995], [2.588, 1.199, 19.884], [6.81, 4.777, 17.607], [4.092, 3.129, 16.058], [3.719, 2.674, 18.102], [5.228, 10.056, 23.102], [3.025, 8.19, 19.948], [10.46, 0.833, 17.578], [2.68, 4.856, 19.78], [7.412, 1.756, 16.381], [2.645, 1.307, 21.995], [10.481, 6.558, 23.098], [2.116, 4.186, 17.014], [6.525, 4.806, 23.471], [2.386, 1.71, 16.092], [5.228, 6.556, 23.101], [6.48, 3.056, 21.517], [7.217, 10.082, 13.468], [5.365, 8.694, 19.098], [9.843, 7.548, 14.7], [4.083, 8.307, 23.523], [8.376, 4.798, 19.701], [1.276, 1.308, 23.466], [8.188, 0.094, 15.17], [6.504, 2.795, 18.331], [2.658, 10.317, 17.687], [4.991, 2.898, 19.562], [3.756, 10.057, 21.711], [9.005, 10.058, 21.714], [6.524, 8.307, 23.476], [7.69, 0.105, 17.577], [9.53, 8.288, 17.776], [8.278, 2.807, 14.666], [8.499, 3.348, 17.245], [2.03, 5.453, 18.224], [5.373, 4.961, 19.283], [3.407, 5.346, 12.586], [0.86, 6.869, 14.283], [0.922, 9.39, 15.86], [1.898, 0.34, 13.879], [8.748, 4.506, 14.47], [2.392, 10.4, 15.67], [3.578, 3.346, 14.184], [3.831, 9.581, 15.377], [7.65, 8.154, 13.0], [0.619, 9.866, 11.734]]}, "run_times": ["melt and quench of 2 cells with the learned potential PET-MAD, 64 runs (160 atoms): 2,015 to 5,347 s each on 4 vCPUs (AMD EPYC, Intel Xeon).", "r²SCAN relaxation, 128 runs (160 atoms): 120 to 696 s each on 16 vCPUs (AMD EPYC, Intel Xeon).", "HSE06 single point, 4 runs (160 atoms): 704 to 788 s each on 16 vCPUs (AMD EPYC, Intel Xeon)."]}